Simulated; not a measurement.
{"formula": "Fe4Ir2GaSi", "space_group": "P-4m2", "property": "Mössbauer parameters", "of": {"nucleus": "193Ir"}, "method": {"name": "r²SCAN", "program": "dft", "known_error": "These runs use the DFT code's usual PAW data, as the ground state did."}, "notes": ["The hyperfine field rests on the calculated magnetic order, leaves out its orbital and dipolar parts, which can be as large, and isn't given as a value. It has hardly been tested at this nucleus, and may be several times off.", "Spin–orbit coupling is left out, which can move the gradients at and beside Ir. In our tests it moved some heavy elements' by next to nothing, and Bi's in Bi₂Se₃ by over half.", "The gradients are those of the magnetic state, whose order, uneven filling of the orbitals or slight distortion can give a site a gradient or an asymmetry that the structure's symmetry forbids.", "The remaining notes are on the crystal's structure and ground state.", "r²SCAN puts the magnetic metals Cr, Fe and Co too low in energy beside many of their compounds, so one that has been made can seem unstable, most of all where that element is among its competing phases.", "r²SCAN can give a metal moments that are too large, or that the real one lacks, and can choose the wrong order."], "structure": {"cell": {"a": 4.14, "c": 5.868}, "sites": [["Fe", "1a", 0, 0, 0], ["Fe", "1c", 0.5, 0.5, 0.5], ["Fe", "2g", 0, 0.5, 0.2544], ["Ir", "2g", 0, 0.5, 0.7396], ["Ga", "1b", 0.5, 0.5, 0], ["Si", "1d", 0, 0, 0.5]], "relaxed_in": "r²SCAN", "starting_structure": "a calculated one from the Open Quantum Materials Database"}, "values": {"sites": {"Ir": {"isomer_shift_mm_per_s": 0.26, "quadrupole_splitting_mm_per_s": -0.03, "contact_hyperfine_field_T": null}}}, "ground_state": {"method": "r²SCAN", "program": "dft", "energy_above_hull_meV_per_atom": 22, "magnetic_order": "ferromagnetic"}, "notes_on_the_results": {"notes": ["The parameters are for atoms at rest. Velocities are for the γ ray of 73 keV. The splitting has the sign of eQVzz, for the ground level's tabulated quadrupole moment Q of +751 mb (Stone, IAEA, INDC(NDS)-0833, 2021).", "At Ir, a coarser mesh of k-points changes the quadrupole splitting by 0.02 mm/s.", "So its gradient, in 10²¹ V/m², isn't given as a value: Vzz = −0.20 at right angles to c and η = 0.39.", "At Ir the calculation gives a contact hyperfine field of −76.1 T, counted as positive along the crystal's net spin moment.", "By Löwdin's projections in the DFT code, Ir's d orbitals hold 8.16 electrons, and dxy + dx²−y² − (dxz + dyz)/2 − dz² is +0.02, with z along the axis of Vzz. These counts move charge from anions to cations, so they compare only between sites with like neighbours, and to about 0.03 electron. A positive imbalance makes Vzz more positive, but uneven p orbitals, which aren't counted, often outweigh it.", "The isomer shift is against Ir metal, from the density at the nucleus by a straight line that is fitted to the measured shifts of 7 sites. So few sites make the known error itself unsure, and five of them are complex ions, which we calculated in salts of our own choice."]}, "run_times": {"this_property": ["r²SCAN single point with electric field gradients (8 atoms, 3,920 k-points, spin-polarised): 1.7 min on 16 vCPUs (Intel Xeon).", "r²SCAN single point with electric field gradients on a coarser k-mesh as a check (8 atoms, 1,792 k-points, spin-polarised): 1.8 min on 4 vCPUs (Intel Xeon).", "r²SCAN single point (8 atoms, 864 k-points, spin-polarised): 2.3 min on 4 vCPUs (AMD EPYC).", "Together these used 43 vCPU-minutes."]}}